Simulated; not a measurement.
{"formula": "CoRu4Ga5", "space_group": "P4/mmm", "property": "Bader charges", "method": {"name": "r²SCAN, with Bader's analysis of the density", "program": "our DFT code", "known_error": "In our tests on over 100 crystals, our DFT code's and VASP's mean charges of an element differed by 0.01 e in the median, and by about 0.3 e at most, in perchlorates, where our DFT code's match a calculation with all the electrons."}, "notes": ["Sites are numbered by element in the order of the structure's list, and are given only where an element's atoms differ by 0.05 e or more.", "A Bader charge is not an oxidation state: in a salt it's usually smaller, and in an alloy it also counts how the atoms share the space.", "Our own script averages the atoms' charges, and gives any maximum of the density on a bond between two like atoms of a non-metal or metalloid to those atoms.", "Electrons between the atoms, as in an electride, count as an atom's unless the density has a maximum there.", "The remaining notes are on the crystal's structure and ground state.", "r²SCAN puts the magnetic metals Cr, Fe and Co too low in energy beside many of their compounds, so one that has been made can seem unstable, most of all where that element is among its competing phases.", "r²SCAN can give a metal moments that are too large, or that the real one lacks, and can choose the wrong order."], "caution": "The crystal's structure or ground state is in some doubt; see the notes after the results.", "values": {"mean_charges_e": {"Co": -0.24, "Ru": -0.58, "Ga": 0.51}, "charges_of_unlike_sites_e": {"Ga1": 0.57, "Ga2": 0.44, "Ga3": 0.56}, "mean_basin_volumes_Å3": {"Co": 12.3, "Ru": 16.1, "Ga": 11.0}}, "structure": {"cell": {"a": 2.982, "c": 14.802}, "sites": [["Co", "1a", 0, 0, 0], ["Ru", "2g", 0, 0, 0.1934], ["Ru", "2g", 0, 0, 0.3982], ["Ga", "1d", 0.5, 0.5, 0.5], ["Ga", "2h", 0.5, 0.5, 0.094], ["Ga", "2h", 0.5, 0.5, 0.2962]], "relaxed_in": "r²SCAN", "starting_structure": "a calculated one from the Alexandria database"}, "ground_state": {"method": "r²SCAN", "program": "our DFT code", "energy_above_hull_meV_per_atom": 35, "magnetic_order": "antiferromagnetic"}, "notes_on_the_results": {"notes": ["The remaining notes are on the crystal's structure and ground state.", "In its magnetic order, a distortion strains the crystal by up to 0.4%, which is averaged out in the structure that is given."]}, "run_times": {"this_property": ["Our DFT code, r²SCAN single point with Bader charges (20 atoms, 432 k-points, spin-polarised): 2.4 min on 16 vCPUs (AMD EPYC)."]}}